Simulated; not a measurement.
{"material": "P6₃mc Ru₇B₃(0001) on Fm-3m Ag(111)", "family": "joints between two conductors", "design": {"substrate": "Ag", "film": "Ru7B3", "fit": 1}, "method": "One abrupt interface between two stoichiometric slabs in vacuum, at 0 K, with the film strained to the substrate. Indices are on the axes of each space group's standard setting. Each crystal was relaxed beforehand in r²SCAN+rVV10 in VASP. The learned potential PET-MAD ranked its faces and endings, and with D3 chose the arrangement, and but for magnetic metals and some other magnets set the film's thinning and inner displacements and each slab's far face, which DFT holds as they are. r²SCAN+rVV10 in our DFT code (PAW, 480 eV, dipole correction) relaxed up to 6 Å on each side of the interface, and the same atoms of each slab alone, for up to three pairs of endings. The values are those of the pair with the highest work of separation less the cost of its two cuts, which is the potential's less what the bare slabs gain in DFT.", "check_against_measurements": {"summary": "The works were compared with published values for 30 pairs. The 6 pairs of solid elements, whose values rest on estimated surface energies, were 0.27 J/m² off (root mean square), but the 24 of a metal on a carbide, nitride or boride, mostly measured as liquid drops and then raised by 28% (the median by which the solid metals' calculated surface energies exceed their liquids' measured surface tensions), were 1.3 J/m² too high on average, and their differences hardly beat predicting none (1.15 against 1.26 J/m²). The work functions of 41 faces, nearly all of elements, were 0.31 eV off, and 0.11 eV too low on average. Works between other compounds, and the distance, are unchecked. About a fifth of the library was added after this comparison: most of its magnets, ordered alloys and semimetals, every crystal of over 24 atoms, and those with Pr, Nd or a noble gas.", "properties": {"work of separation": {"bar": "missed, with an error in a change of 1.18 J/m², against a bar of 0.45 and 1.44 for predicting no change", "least_change_taken_as_resolved": "1.45 J/m²"}, "contact potential": {"bar": "missed, with an error in a change of 0.41 eV, against a bar of 0.30 and 0.82 for predicting no change", "least_change_taken_as_resolved": "0.45 eV"}}}, "warnings": ["Nothing tests how far the two crystals would react in time, or whether this interface could be grown. Other faces, endings or oxygen contents can give very different values."], "substrate": {"formula": "Ag", "space_group": "Fm-3m", "lattice_lengths_A": [4.083, 4.083, 4.083], "face": "(111)", "cells_in_the_ending": 1, "outer_planes_before_relaxing": "Ag, Ag at 2.4 Å", "bare_work_function_eV": 4.51}, "film": {"formula": "Ru7B3", "space_group": "P6_3mc", "lattice_lengths_A": [7.454, 7.454, 4.7], "face": "(0001)", "cells_in_the_ending": 1, "outer_planes_before_relaxing": "Ru₄, Ru₃ at 0.8 Å, B₃ at 1.2 Å, Ru₄ at 2.4 Å", "on_the_relaxed_bare_face": "each element's outermost atom lies at a depth of 0.0 Å for Ru and 1.0 Å for B", "note": "The lattice lengths are the unstrained crystal's, and the bare levels the strained film's.", "bare_work_function_eV": 4.73}, "fit": "1 cell of Ru₇B₃(0001) on 7 of Ag(111), with [2-1-10] along [2-31], in 50.5 Å² and 85 atoms; the film is strained by +2.5% and +2.5% in the plane and −1.9% along its normal", "values": {"work_of_separation_J_per_m2": 3.09, "shortest_distance_across_A": 2.64, "contact_potential_eV": 0.22}, "standard_errors": {}, "definitions": {"work_of_separation_J_per_m2": "The energy to part the interface into two relaxed slabs, with the film still strained.", "shortest_distance_across_A": "The shortest distance between an atom of the substrate and one of the film.", "contact_potential_eV": "The film's work function less the substrate's, on the bare faces that join."}, "search": ["the learned potential PET-MAD, with D3's dispersion, relaxed 32 placings of 2 pairs of endings, and has a work of separation of 3.20 J/m² for this one", "Ru₇B₃ ends, before relaxing and in one cell of its face, in Ru₄, Ru₃ at 0.8 Å, B₃ at 1.2 Å, Ru₄ at 2.4 Å"], "other_endings": ["in the same DFT with Ru₇B₃ ending in Ru₃, B₃ at 0.4 Å, Ru₄ at 1.5 Å, Ru₃ at 2.3 Å, which ranks 0.73 J/m² behind: contact potential +0.58 eV and work of separation 2.66 J/m², with a bare work function of 5.09 eV for Ru₇B₃ and B–Ag nearest across (its joined cell's furthest atom, of Ru, moved 0.52 Å)"], "bonding": "shortest distance across 2.64 Å (Ru–Ag, the film's atom first); contacts within 1.17 times their covalent radii and 0.7 Å of both atoms' shortest: Ru–Ag 41.6 per nm² at 2.64–3.39 Å", "structure": {"cell_A": [[-1.443, 7.5, 0.0], [-5.774, -5.0, 0.0], [0.0, 0.0, 34.56]], "symbols": "Ag Ag Ag Ag Ag Ag Ag Ag Ag Ag Ag Ag Ag Ag Ag Ag Ag Ag Ag Ag Ag Ag Ag Ag Ag Ag Ag Ag Ag Ag Ag Ag Ag Ag Ag B B B Ru Ru Ru Ru Ru Ru Ru B B B Ru Ru Ru Ru Ru Ru Ru B B B Ru Ru Ru Ru Ru Ru Ru B B B Ru Ru Ru Ru Ru Ru Ru B B B Ru Ru Ru Ru Ru Ru Ru", "substrate_atoms": 35, "positions_from_the_learned_potential_A": [[-4.33, -0.83, 6.53], [-4.33, -2.5, 8.89], [-2.89, -1.67, 11.24], [-4.3, -0.88, 13.57], [-4.29, -2.45, 16.27], [-5.77, 1.67, 6.53], [-5.77, -0.0, 8.89], [-4.33, 0.83, 11.24], [-5.75, 1.71, 13.57], [-5.77, -0.01, 15.74], [-2.89, 1.67, 6.53], [-2.89, -0.0, 8.89], [-1.44, 0.83, 11.24], [-2.94, 1.64, 13.57], [-2.78, -0.12, 15.83], [-4.33, 4.17, 6.53], [-4.33, 2.5, 8.89], [-2.89, 3.33, 11.24], [-4.33, 4.17, 13.83], [-4.4, 2.5, 16.25], [-5.77, -3.33, 6.53], [-7.22, 2.5, 8.89], [-5.77, 3.33, 11.24], [-5.77, -3.28, 13.57], [-5.74, -4.86, 15.82], [-1.44, 4.17, 6.53], [-1.44, 2.5, 8.89], [-5.77, -1.67, 11.24], [-1.5, 4.16, 13.57], [-1.59, 2.45, 15.82], [-1.44, -0.83, 6.53], [-2.89, 5.0, 8.89], [-1.44, 5.83, 11.24], [-1.4, -0.87, 13.56], [-2.85, 4.92, 16.27], [-4.45, -1.53, 28.03], [-1.99, 4.62, 28.03], [-5.11, 1.92, 28.03], [-2.35, -1.77, 27.84], [-3.25, 2.92, 27.84], [-4.51, -3.65, 27.84], [-1.44, 0.84, 27.16], [-6.91, 1.31, 27.28], [-4.08, 0.33, 27.28], [-6.34, -1.63, 27.28], [-2.07, -0.96, 25.99], [-2.69, 2.27, 25.98], [-5.35, -3.8, 25.98], [-3.98, -2.07, 25.74], [-2.7, 4.48, 25.74], [-4.88, 2.6, 25.74], [-5.78, 0.0, 24.94], [-0.89, 2.43, 24.89], [-1.78, 7.06, 24.89], [-3.1, 0.52, 24.89], [-4.53, -1.44, 23.77], [-1.88, 4.65, 23.77], [-5.15, 1.81, 23.77], [-2.36, -1.81, 23.4], [-3.28, 2.95, 23.4], [-4.47, -3.63, 23.4], [-1.45, 0.84, 22.63], [-6.84, 1.23, 22.58], [-4.18, 0.31, 22.58], [-6.31, -1.53, 22.58], [-2.08, -0.97, 21.49], [-2.7, 2.29, 21.49], [-5.33, -3.81, 21.48], [-3.95, -2.11, 21.08], [-2.75, 4.48, 21.08], [-4.86, 2.64, 21.08], [-5.78, 0.0, 20.25], [-0.91, 2.36, 20.27], [-1.83, 7.1, 20.27], [-3.04, 0.54, 20.27], [-4.51, -1.5, 19.1], [-1.94, 4.65, 19.1], [-5.11, 1.86, 19.1], [-2.35, -1.73, 18.89], [-3.22, 2.91, 18.89], [-4.55, -3.67, 18.89], [-1.44, 0.83, 18.18], [-6.82, 1.22, 18.05], [-4.2, 0.29, 18.04], [-6.31, -1.51, 18.04]], "relaxed_positions_A": [[-4.33, -0.83, 6.53], [-4.33, -2.5, 8.89], [-2.89, -1.67, 11.24], [-4.28, -0.88, 13.57], [-4.27, -2.45, 16.29], [-5.77, 1.67, 6.53], [-5.77, -0.0, 8.89], [-4.33, 0.83, 11.24], [-5.74, 1.72, 13.57], [-5.77, -0.0, 15.71], [-2.89, 1.67, 6.53], [-2.89, -0.0, 8.89], [-1.44, 0.83, 11.24], [-2.93, 1.64, 13.57], [-2.75, -0.12, 15.84], [-4.33, 4.17, 6.53], [-4.33, 2.5, 8.89], [-2.89, 3.33, 11.24], [-4.32, 4.17, 13.81], [-4.4, 2.51, 16.28], [-5.77, -3.33, 6.53], [-7.22, 2.5, 8.89], [-5.77, 3.33, 11.24], [-5.76, -3.28, 13.57], [-5.74, -4.84, 15.84], [-1.44, 4.17, 6.53], [-1.44, 2.5, 8.89], [-5.77, -1.67, 11.24], [-1.5, 4.16, 13.57], [-1.59, 2.44, 15.84], [-1.44, -0.83, 6.53], [-2.89, 5.0, 8.89], [-1.44, 5.83, 11.24], [-1.39, -0.86, 13.57], [-2.86, 4.92, 16.29], [-4.45, -1.53, 27.99], [-1.99, 4.62, 27.99], [-5.11, 1.91, 27.99], [-2.34, -1.77, 27.81], [-3.24, 2.91, 27.81], [-4.51, -3.65, 27.81], [-1.44, 0.83, 27.13], [-6.9, 1.31, 27.25], [-4.07, 0.33, 27.25], [-6.34, -1.64, 27.25], [-2.07, -0.96, 25.95], [-2.69, 2.27, 25.95], [-5.35, -3.81, 25.95], [-3.98, -2.08, 25.7], [-2.7, 4.48, 25.7], [-4.88, 2.59, 25.7], [-5.78, 0.0, 24.91], [-0.89, 2.43, 24.86], [-1.78, 7.06, 24.86], [-3.1, 0.51, 24.86], [-4.53, -1.44, 23.74], [-1.87, 4.64, 23.74], [-5.15, 1.8, 23.74], [-2.36, -1.81, 23.37], [-3.28, 2.95, 23.37], [-4.47, -3.63, 23.37], [-1.44, 0.83, 22.57], [-6.86, 1.25, 22.56], [-4.15, 0.31, 22.56], [-6.32, -1.56, 22.56], [-2.07, -0.96, 21.41], [-2.69, 2.27, 21.41], [-5.35, -3.81, 21.41], [-3.96, -2.1, 21.12], [-2.73, 4.48, 21.12], [-4.87, 2.62, 21.12], [-5.77, -0.0, 20.27], [-0.87, 2.47, 20.25], [-1.76, 7.02, 20.25], [-3.14, 0.51, 20.25], [-4.49, -1.5, 19.07], [-1.94, 4.64, 19.07], [-5.11, 1.86, 19.07], [-2.33, -1.72, 18.95], [-3.21, 2.88, 18.95], [-4.56, -3.66, 18.95], [-1.44, 0.83, 18.27], [-6.81, 1.21, 18.02], [-4.21, 0.29, 18.01], [-6.3, -1.5, 18.02]], "largest_force_eV_per_A": 0.048}, "run_times": ["structure search with the learned potential PET-MAD and D3 (85 atoms): 183 s on 16 vCPUs (AMD EPYC).", "r²SCAN+rVV10 relaxation of a slab in our DFT code, 5 runs (35 to 85 atoms): 46 to 541 s each on 16 vCPUs (Intel Xeon).", "r²SCAN+rVV10 single point of a slab in our DFT code, 5 runs (35 to 85 atoms): 94 to 374 s each on 16 vCPUs (Intel Xeon)."]}